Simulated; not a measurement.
{"reaction": "NbCl4(NCO) → NbCl4 + NCO", "what": "Loss of NCO from tetrachloro(isocyanato)niobium as a radical, in the gas", "ligands": {"NCO": "isocyanato"}, "about": "Each species is calculated as one uncharged molecule in vacuum, in its lowest form found, whatever its form in a real solid, liquid or vapour. Molecules are chosen to fill series, and some have never been made.", "series": ["Loss of X from NbCl4X as a radical, in the gas"], "method": {"program": "The DFT code, in Gaussian basis sets, with all electrons and scalar relativity (X2C).", "structures": "Shapes, conformers and spins were searched with the learned potential OrbMol-v2. The lowest few of each spin were then relaxed in PBE0-D3(BJ), which also gave the harmonic vibrations. That used x2c-TZVPPall on C and H, and the energies' basis on other atoms.", "energies": "Single points on those structures, each with a search for lower electronic states, in x2c-TZVPPall (quadruple zeta from K on) with added diffuse functions, and with no counterpoise correction. Open shells are unrestricted, and so is a singlet where that lowers it. Each species has the spin that is lowest in ωB97M-V, which is the main method. ωB97M(2) is a double hybrid. Its second-order term can fail badly for a partly filled d shell, above all in the first row.", "CCSD(T)": "On restricted Hartree–Fock orbitals, in x2c-TZVPPall, plus MP2's change on going to x2c-QZVPPall with added diffuse functions. Hf to Hg instead have cc-pwCVTZ-PP and cc-pwCVQZ-PP, with core potentials. The valence is correlated, with any shells just under it, and the rest is frozen. It isn't extrapolated to a complete basis.", "thermal_terms": "An ideal gas at 1 bar, of rigid rotors with PBE0-D3(BJ)'s unscaled harmonic vibrations. The entropy of modes under about 100 cm⁻¹ is damped by Grimme's formula. Only one conformer counts, so entropies and free energies of floppy molecules are rough. All the methods share these terms, and the spin–orbit shift.", "charges_and_bond_orders": "Intrinsic charges and spin populations come from the DFT code's own form of intrinsic atomic orbitals, and bond orders are Wiberg–Mayer indices in similar orbitals.", "spin_orbit_coupling": "Its shift is that of self-consistent two-component PBE0, in a triple-zeta basis with spin–orbit core potentials on heavy atoms. A light degenerate radical has its first-order lowering instead, and a free F, Cl or Br atom has its hydride's shift plus that lowering (an atom's from the DFT code's built-in PBE atom)."}, "check_against_measurements": "This reaction counts as unchecked, as the check had too few cases like it. On 30 measured transition metals' bond enthalpies (nearly all to F, Cl or methyl, and none of them to Zr or Hf), ωB97M-V is off by a mean of 18 kJ/mol (4.8%), and passes the marks that were set beforehand.", "check_of_the_search": "Of 139 random reactions that were searched again, with 2.5 times the effort and other random starts, 0 of 263 species and 2 of 32 saddles came out over 4 kJ/mol lower. The largest fall in a barrier was 41 kJ/mol (13%). The reaction enthalpies moved by a mean of 0.1 kJ/mol (0.04%). That leaves out 1 whose repeat hadn't ended.", "products_less_reactants": {"enthalpy_at_298_K_kJ_per_mol": {"ωB97M-V": 287.4, "PBE0-D3(BJ)": 306.6, "r²SCAN-D4": 320.1, "ωB97M(2)": 312.0, "CCSD(T)": 305.0}, "agreement": "The 5 values agree on its sign. They span 33 kJ/mol, or 11% of ωB97M-V's.", "its_parts_kJ_per_mol": {"ωB97M-V electronic energy": 296.2, "spin–orbit shift": -0.8, "PBE0-D3(BJ) zero-point energy": -9.9, "heating to 298 K": 1.9}, "PBE0-D3(BJ)_entropy_at_298_K_J_per_mol_K": 177, "ωB97M-V_Gibbs_energy_at_1_bar_kJ_per_mol": {"298 K": 235, "500 K": 198, "700 K": 162}, "D3(BJ)_dispersion's_part_of_PBE0's_value_kJ_per_mol": 12.0}, "the_broken_bond_in_PBE0-D3(BJ)": {"ligand": "NCO", "distances_Å": {"Nb–N": 1.974}, "bond_order": 0.87, "relaxed_force_constant_N_per_m": 312, "ligand's_intrinsic_charge_e": -0.31, "ligand's_Bader_charge_e": -0.53, "electronic_energy_to_part_the_unrelaxed_fragments_kJ_per_mol": 383, "their_relaxation_afterwards_kJ_per_mol": {"the rest": -66, "the ligand": -2}}, "ceilings_on_the_rate": {"method": "A rough ceiling, as no path was searched: the equilibrium constant, times the rate at which the two products would rejoin if every collision of hard spheres 5 Å across did so, and at most kT/h. A barrier to rejoining, a change of spin or the need to line up makes the real rate lower, perhaps by powers of ten. It's the forward rate alone, in the high-pressure limit, so a small molecule at a reactor's pressure can be far slower, and a surface far faster. The rates aren't checked against measurements, and an error of 10 kJ/mol changes one 8-fold at 300 °C. The methods share their entropies, whose error can be tenfold too, and isn't in the spread.", "200 °C": {"log10_of_the_rate_per_s": {"ωB97M-V": -12.6, "PBE0-D3(BJ)": -14.7, "r²SCAN-D4": -16.2, "ωB97M(2)": -15.3, "CCSD(T)": -14.5}, "spread_across_methods_in_powers_of_ten": 3.6, "in_ωB97M-V": {"set_by": "the products' parting", "ΔH_kJ_per_mol": 286, "log10_of_the_prefactor_of_exp(−ΔH/RT)_per_s": 19.0}}, "300 °C": {"log10_of_the_rate_per_s": {"ωB97M-V": -7.1, "PBE0-D3(BJ)": -8.8, "r²SCAN-D4": -10.1, "ωB97M(2)": -9.3, "CCSD(T)": -8.7}, "spread_across_methods_in_powers_of_ten": 3.0, "in_ωB97M-V": {"set_by": "the products' parting", "ΔH_kJ_per_mol": 285, "log10_of_the_prefactor_of_exp(−ΔH/RT)_per_s": 18.9}}, "400 °C": {"log10_of_the_rate_per_s": {"ωB97M-V": -3.2, "PBE0-D3(BJ)": -4.7, "r²SCAN-D4": -5.8, "ωB97M(2)": -5.1, "CCSD(T)": -4.6}, "spread_across_methods_in_powers_of_ten": 2.5, "in_ωB97M-V": {"set_by": "the products' parting", "ΔH_kJ_per_mol": 284, "log10_of_the_prefactor_of_exp(−ΔH/RT)_per_s": 18.8}}}, "species": [{"species": "NbCl4(NCO)", "name": "tetrachloro(isocyanato)niobium", "formula": "CCl4NNbO", "spin": "singlet", "starts_relaxed": {"by the learned potential": 24, "by DFT, until clearly higher": 5}, "in_PBE0-D3(BJ)": {"bonds_to_the_centre": [{"ligand": "Cl", "count": 3, "distances_Å": {"Nb–Cl": 2.268}, "bond_order": 1.04, "relaxed_force_constant_N_per_m": 220, "ligand's_intrinsic_charge_e": -0.24}, {"ligand": "Cl", "count": 1, "distances_Å": {"Nb–Cl": 2.317}, "bond_order": 0.93, "relaxed_force_constant_N_per_m": 218, "ligand's_intrinsic_charge_e": -0.32}, {"ligand": "NCO", "count": 1, "distances_Å": {"Nb–N": 1.974}, "bond_order": 0.87, "relaxed_force_constant_N_per_m": 312, "ligand's_intrinsic_charge_e": -0.31}], "angles_degrees": {"Cl–Nb–Cl": [91, 120], "Cl–Nb–N": [89, 180]}, "centre's_charge_e": {"intrinsic": 1.36, "Bader": 2.5}, "dipole_moment_D": 0.27, "highest_filled_level_eV": -9.08, "orbital_gap_eV": 4.9, "zero_point_energy_kJ_per_mol": 49.7, "entropy_at_298_K_J_per_mol_K": 433, "strongest_harmonic_infrared_bands_[cm⁻¹,km/mol]": [[397, 46], [426, 290], [435, 264], [1463, 179], [2327, 2486]], "atoms_Å": "Nb 0.000 0.000 0.000; Cl -1.547 -1.462 -0.783; Cl -0.597 1.585 1.508; Cl 2.158 -0.165 -0.677; Cl -0.459 1.456 -1.743; O 0.863 -2.727 3.264; C 0.631 -1.997 2.392; N 0.390 -1.239 1.486"}}, {"species": "NbCl4", "name": "niobium tetrachloride", "formula": "Cl4Nb", "spin": "doublet", "⟨S²⟩_in_ωB97M-V": 0.753, "starts_relaxed": {"by the learned potential": 16, "by DFT, until clearly higher": 5}, "in_PBE0-D3(BJ)": {"bonds_to_the_centre": [{"ligand": "Cl", "count": 4, "distances_Å": {"Nb–Cl": 2.266}, "bond_order": 1.05, "relaxed_force_constant_N_per_m": 267, "ligand's_intrinsic_charge_e": -0.29}], "angles_degrees": {"Cl–Nb–Cl": [106, 118]}, "centre's_charge_e": {"intrinsic": 1.18, "Bader": 2.12}, "centre's_intrinsic_spin_population": 0.91, "dipole_moment_D": 0.0, "highest_filled_level_eV": -6.36, "orbital_gap_eV": 2.58, "zero_point_energy_kJ_per_mol": 13.0, "entropy_at_298_K_J_per_mol_K": 378, "strongest_harmonic_infrared_bands_[cm⁻¹,km/mol]": [[109, 4], [415, 103], [442, 233]], "atoms_Å": "Nb 0.000 0.000 0.000; Cl 0.593 -2.025 -0.827; Cl -2.192 0.345 0.462; Cl 0.523 1.496 -1.620; Cl 1.076 0.185 1.986"}}, {"species": "NCO", "name": "the neutral radical of the isocyanato ligand", "formula": "CNO", "smiles": "[N]=C=O", "spin": "doublet", "⟨S²⟩_in_ωB97M-V": 0.764}], "run_times": ["search over shapes, conformers and spins, with the learned potential OrbMol-v2, 3 runs (3 to 8 atoms): 10 to 42 s each on 4 vCPUs (AMD EPYC).", "PBE0-D3(BJ) relaxations and vibrations, in the DFT code (8 atoms): 888 s on 8 vCPUs (AMD EPYC).", "single points in four functionals, with PBE0's charges and bond orders, in the DFT code (8 atoms): 82 s on 8 vCPUs (AMD EPYC).", "PBE0-D3(BJ) relaxations and vibrations, in the DFT code, 2 runs (3 to 5 atoms): 67 to 1,064 s each on 4 vCPUs (AMD EPYC, Intel Xeon).", "single points in four functionals, with PBE0's charges and bond orders, in the DFT code, 2 runs (3 to 5 atoms): 20 to 100 s each on 4 vCPUs (AMD EPYC).", "PBE0 single points without and with spin–orbit coupling, in the DFT code, 3 runs (3 to 8 atoms): 14 to 57 s each on 4 vCPUs (AMD EPYC).", "CCSD(T) in a triple-zeta basis, and MP2 in a quadruple-zeta one, in the DFT code (8 atoms): 164 s on 16 vCPUs (AMD EPYC).", "CCSD(T) in a triple-zeta basis, and MP2 in a quadruple-zeta one, in the DFT code (5 atoms): 465 s on 8 vCPUs (AMD EPYC).", "CCSD(T) in a triple-zeta basis, and MP2 in a quadruple-zeta one, in the DFT code (3 atoms): 20 s on 4 vCPUs (AMD EPYC).", "PBE0-D3(BJ) single points of the two unrelaxed fragments, in the DFT code (5 atoms): 29 s on 4 vCPUs (AMD EPYC)."]}